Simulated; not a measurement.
{"material": "amorphous Al₆₅Si₃₅ oxynitride with 20% N", "nominal_atomic_percent": {"Al": 25.77, "N": 12.07, "O": 48.29, "Si": 13.87}, "how_its_cells_were_made": "The learned potential PET-MAD-S 1.6 cooled 6 melts of about 101 atoms (starting temperature 3700 to 4300 K) at 82 to 95 K/ps, with its pressure corrected to DFT's, to 45% of their starting temperature, and then to 300 K in a few ps. VASP, in r²SCAN+rVV10 without spin, then relaxed each glass's atoms and volume at 0 K. Springs kept the hot anions from pairing. So fast a quench leaves more disorder than a real glass has, and the composition may really crystallise or unmix.", "cell": "Number 4 of 6. One cell's values scatter about the glass's.", "atoms_in_the_cell": {"Al": 27, "N": 13, "O": 49, "Si": 14}, "structure": {"method": "A learned potential's quench, last relaxed in r²SCAN+rVV10 by our DFT code.", "cubic_cell_side_angstrom": 10.362, "positions_angstrom": {"Al": [[9.0, 7.15, 1.38], [4.27, 9.81, 6.67], [3.24, 4.81, 1.05], [7.62, 3.14, 7.55], [1.72, 10.26, 10.22], [9.77, 5.67, 9.06], [8.21, 9.2, 3.84], [4.39, 10.23, 0.3], [5.12, 2.77, 10.31], [1.35, 7.0, 0.84], [7.08, 9.74, 6.29], [2.83, 1.73, 8.44], [6.2, 8.48, 8.94], [0.64, 3.97, 7.58], [9.2, 8.99, 8.99], [7.68, 6.94, 4.56], [4.35, 4.0, 7.31], [7.35, 3.47, 4.03], [2.93, 4.99, 5.0], [9.58, 3.55, 2.49], [9.07, 10.27, 1.37], [2.17, 6.73, 7.31], [1.08, 10.02, 7.03], [3.15, 0.1, 3.02], [2.42, 2.08, 5.62], [4.15, 2.93, 3.13], [9.46, 7.76, 6.6]], "N": [[4.16, 2.84, 5.9], [10.25, 5.03, 3.38], [9.29, 2.8, 4.29], [5.8, 1.07, 0.64], [3.87, 8.65, 5.33], [0.36, 7.57, 2.32], [4.92, 9.93, 2.99], [1.92, 9.32, 3.69], [1.23, 8.26, 6.45], [5.88, 2.16, 3.54], [4.08, 4.65, 3.65], [1.98, 6.54, 4.57], [6.7, 8.6, 4.84]], "O": [[1.89, 2.78, 7.31], [3.0, 0.23, 1.27], [0.51, 9.84, 8.75], [10.34, 6.24, 0.23], [8.6, 1.18, 0.26], [9.21, 7.9, 4.88], [7.78, 6.5, 6.36], [9.02, 8.69, 0.43], [8.06, 5.85, 0.58], [9.65, 9.94, 3.11], [6.89, 1.88, 8.59], [3.28, 5.35, 6.71], [7.98, 7.54, 2.81], [1.04, 5.65, 8.11], [10.23, 3.71, 9.18], [5.58, 0.57, 5.91], [6.56, 6.84, 8.73], [8.22, 0.38, 5.18], [2.14, 5.86, 1.98], [7.33, 9.73, 9.41], [9.07, 2.27, 6.98], [5.75, 5.38, 1.77], [3.41, 7.63, 8.18], [2.77, 0.51, 6.85], [4.1, 3.23, 1.35], [5.72, 9.22, 7.48], [4.16, 2.92, 8.8], [6.77, 5.3, 4.17], [1.66, 3.63, 4.86], [0.17, 2.77, 1.35], [2.29, 8.26, 0.08], [6.91, 2.92, 5.74], [0.59, 10.08, 1.23], [9.44, 7.3, 8.36], [3.43, 0.2, 9.21], [7.84, 3.79, 2.24], [8.29, 4.79, 8.22], [8.6, 9.27, 7.24], [6.03, 4.58, 7.43], [7.5, 0.01, 2.44], [1.52, 1.68, 9.73], [4.95, 7.2, 3.38], [6.49, 3.8, 10.29], [4.9, 8.56, 10.19], [10.1, 4.64, 6.22], [3.8, 6.09, 10.35], [3.01, 1.68, 3.8], [2.05, 4.12, 0.02], [0.51, 0.9, 5.77]], "Si": [[7.06, 4.74, 1.07], [7.11, 5.8, 7.66], [0.05, 4.09, 4.77], [0.87, 3.07, 10.31], [5.54, 2.07, 5.34], [5.14, 8.63, 4.16], [3.63, 7.55, 9.76], [2.24, 8.21, 4.97], [5.35, 5.66, 3.3], [9.34, 1.52, 5.56], [0.64, 9.2, 2.66], [7.22, 0.95, 9.86], [1.04, 6.25, 3.21], [6.06, 0.71, 2.47]]}}, "density": {"method": "The volume that VASP's r²SCAN+rVV10 gave after the learned potential's quench.", "known_error": "It was 4% from the measured density (root mean square) in 45 oxide glasses and dense films.", "g_per_cm3": 3.12}, "thermal_conductivity": {"method": "Calculated by the harmonic theory of Allen and Feldman, in r²SCAN+rVV10 without spin, by our plane-wave PAW DFT code. That relaxed the cell's atoms again at its volume, to 0.003 eV/Å, and found its force constants by perturbation theory, at 500 eV and Γ. They were interpolated to 4×4×4 wavevectors, with the long-ranged forces of the Born charges. A mode's diffusivity sums its couplings to the others by the heat flux, and we gave that sum's delta function a Gaussian's standard deviation of 1.5 meV, which is four spacings of the lower half of the modes. The modes have Bose–Einstein statistics, and the structure is frozen at every temperature. Anharmonicity, the long free paths of sound waves, any electrons' heat and a film's interfaces are left out.", "known_error": "It usually reads low, and it failed its check on films. For about 55 bulk oxide glasses at room temperature, it gave a median 0.8 of the measured value, and 0.65 to 1.1 for eight in ten. About a quarter of those were measured as diffusivities, which we multiplied by our own heat capacities. For 19 oxide and nitride films the median was 0.8 too, but that range was 0.5 to 1.6, and it predicted the changes between one laboratory's films no better than assuming none. In–Zn and In–Ga–Zn oxides read 0.45 to 0.75, and no oxide of Hf or Zr could be checked. Other temperatures are nearly unchecked, and the cold values can be much lower still, as Si₃N₄'s was at 100 K.", "at_300_k_w_per_m_k": 1.39, "along_x_y_and_z_at_300_k_w_per_m_k": [1.34, 1.39, 1.44], "by_temperature_w_per_m_k": {"100 K": 0.525, "150 K": 0.841, "200 K": 1.08, "250 K": 1.26, "300 K": 1.39, "400 K": 1.56, "500 K": 1.66, "600 K": 1.72}}, "dielectric_response": {"method": "Perturbation theory in r²SCAN+rVV10 by our DFT code, on a shifted 2×2×2 mesh, with the ions' part from the harmonic modes at Γ. One soft mode can dominate that part in a cell.", "known_error": "These weren't themselves checked against measurements. In 356 oxide cells both constants were a median 2% above those of a method in VASP, whose static constant erred by about 25% against measured oxides. That one was 1.6 to 1.8 times too high for five of nine films with much La or Zr, and only 0.4 to 0.6 of the four highest measured constants, those of Nb₂O₅, SrTa₂O₆, LaLuO₃ and a bismuth borate.", "electronic_dielectric_constant": 3.05, "static_dielectric_constant": 8.81, "mean_born_charges_e": {"Al": 2.85, "N": -2.23, "O": -1.88, "Si": 3.13}}, "run_times": ["r²SCAN+rVV10 relaxation, perturbation theory with a field and Allen–Feldman sums in our DFT code (103 atoms): 349 s on 16 vCPUs (AMD EPYC)."]}